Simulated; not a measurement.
{"formula": "GeNb(PO4)3", "space_group": "R3c", "property": "effective masses", "method": {"name": "r²SCAN without spin–orbit coupling or phonons, as the bare bands' conductivity masses, averaged over each edge's carriers at 300 K", "program": "The DFT code and BoltzTraP2 26.3.1"}, "notes": ["A carrier's mass is the harmonic mean over directions.", "The distance to the next band is the least at one k-point, among the states within 0.1 eV of the edge.", "A density-of-states mass gives the effective density of states at 300 K, and can lie under the conductivity mass where a band isn't parabolic.", "Coordinates of k are in the reciprocal axes of the conventional cell.", "The remaining notes are on the crystal's structure and ground state.", "In a wide-gap oxide of Ti, V, Nb, Ta, Mo or W, the gap in r²SCAN is typically 0 to 15% below the measured edge of absorption, by our tests."], "caution": "Some of these results are doubtful; see the notes after them.", "structure": {"cell": {"a": 8.474, "c": 21.699}, "sites": [["Ge", "6a", 0, 0, -0.0007], ["Nb", "6a", 0, 0, 0.2169], ["P", "18b", 0.0231, 0.2924, 0.104], ["O", "18b", 0.0166, 0.2045, 0.7625], ["O", "18b", 0.0523, 0.2049, 0.0472], ["O", "18b", 0.1606, 0.4732, 0.828], ["O", "18b", 0.193, 0.4747, 0.1131]], "relaxed_in": "r²SCAN", "starting_structure": "a calculated one from the Materials Project"}, "values": {"electron_mass_mₑ": 3.1, "electron_masses_by_direction_mₑ": {"in the ab plane": 3.2, "along c": 2.8}, "electron_density_of_states_mass_mₑ": 7.8, "effective_density_of_conduction_states_at_300_K_per_cm3": 5.5e+20, "conduction_bottom_at": "zone-boundary point k = (0, 0.5, 1)", "distance_to_the_next_conduction_band_eV": 0.04, "hole_mass_mₑ": 3.4, "hole_masses_by_direction_mₑ": {"in the ab plane": 2.8, "along c": 5.7}, "hole_density_of_states_mass_mₑ": 3.0, "effective_density_of_valence_states_at_300_K_per_cm3": 1.3e+20, "valence_top_at": "Γ", "distance_to_the_next_valence_band_eV": 0.06}, "ground_state": {"method": "r²SCAN", "program": "dft", "energy_above_hull_meV_per_atom": 1, "magnetic_order": "none"}, "notes_on_the_results": {"notes": ["The conduction band comes within 0.02 eV of its bottom at Γ too."], "on_the_method": {"known_error": "We have no test on bands as narrow as its electrons' and holes', whose masses depend strongly on the functional, and whose real carriers often hop as small polarons."}}, "run_times": {"this_property": ["r²SCAN single point with band energies, 5 runs (34 atoms, 3×3×3 k-mesh): from 17 s (bands at 19 k-points) to 97 s (bands at 320 k-points) on 16 vCPUs (AMD EPYC), summing to 5.2 min.", "r²SCAN single point with band energies (34 atoms, 3×3×3 k-mesh, bands at 3 k-points): 21 s on 4 vCPUs (AMD EPYC).", "BoltzTraP2, band interpolation and Boltzmann transport (34 atoms, 13 bands, 371 irreducible k-points): 12 s on 4 vCPUs (AMD EPYC).", "Together these used 85 vCPU-minutes."]}}